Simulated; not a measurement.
{"formula": "Cs5NbO4F2", "space_group": "Amm2", "property": "relaxed structure and formation energy", "method": {"name": "r²SCAN+rVV10", "program": "dft"}, "notes": ["A learned potential took the relaxation's first steps, and DFT finished it. No distortion of lower symmetry was looked for, except any that an order of spins or orbitals brings, so the crystal may be unstable against one.", "The hull is built from a list of measured and predicted phases of these elements, in the same method. Most of those were relaxed by a learned potential and then loosely by DFT, which in a few left the potential's cell as it was.", "In our tests the cohesive energies of 22 transition metals missed by 0.4 eV per atom on average, and a compound carries its elements' errors in proportion.", "A label such as Cs1 counts that element's sites, in the structure's order.", "The formation energy is relative to bcc Cs, bcc Nb, O₂ molecules and F₂ molecules.", "Our list of phases has no other structure of this formula, so none was compared.", "In a wide-gap oxide of Ti, V, Nb, Ta, Mo or W, the gap in r²SCAN+rVV10 is typically 0 to 15% below the measured edge of absorption, by our tests."], "values": {"formation_energy_eV_per_atom": -2.561, "energy_above_hull_meV_per_atom": 28, "cohesive_energy_eV_per_atom": 4.55, "band_gap_eV": 4.16, "gap_is_direct": true, "least_direct_gap_eV": 4.16, "density_g_per_cm3": 4.64, "volume_Å3_per_atom": 25.64, "magnetic_order": "none", "dimensions_of_bonding": 3, "is_polar": true, "nearest_neighbours_Å": {"Nb–O": 1.86, "Cs–F": 2.89, "Cs–O": 2.89}, "neighbours": {"Cs1": "2 O at 2.89 Å and 4 F (2 at 2.95 and 2 at 3.38 Å)", "Cs2": "2 F at 2.89 and 2.94 Å and 4 O (3 at 2.95 to 3.13 and 1 at 3.61 Å)", "Nb": "4 O at 1.86 Å [NbO₄ tetrahedron]", "O1": "1 Nb at 1.86 Å and 5 Cs (1 at 2.89, 2 at 3.06 and 2 at 3.61 Å)", "O2": "1 Nb at 1.86 Å and 4 Cs (2 at 2.95 and 2 at 3.13 Å)", "F": "6 Cs (5 at 2.89 to 2.95 and 1 at 3.38 Å)"}, "shortest_distances_of_other_pairs_Å": {"Cs–Cs": 3.76, "Cs–Nb": 3.94}, "lowest_mixture_of_other_formulas": [{"formula": "Cs3NbO4", "space_group": "Pnma", "share_of_atoms": 0.667, "formation_energy_eV_per_atom": -2.424, "structure_is_from": "Alexandria"}, {"formula": "CsF", "space_group": "Fm-3m", "share_of_atoms": 0.333, "formation_energy_eV_per_atom": -2.919, "structure_is_from": "the Materials Project"}], "energy_above_that_mixture_meV_per_atom": 28}, "structure": {"cell": {"a": 8.409, "b": 10.619, "c": 6.891}, "sites": [["Cs", "2a", 0, 0, 0], ["Cs", "8f", 0.2634, 0.1797, 0.4923], ["Nb", "2b", 0.5, 0, -0.0041], ["O", "4c", 0.3202, 0, 0.1522], ["O", "4e", 0.5, 0.1419, 0.8379], ["F", "4d", 0, 0.2266, 0.7517]], "relaxed_in": "r²SCAN+rVV10", "before_relaxation": {"source": "a calculated one from the Alexandria database", "space_group": "Amm2", "cell": {"a": 8.468, "b": 11.143, "c": 7.071}, "sites": [["Cs", "2a", 0, 0, 0], ["Cs", "8f", 0.2637, 0.1815, 0.4897], ["Nb", "2b", 0.5, 0, 0.0037], ["O", "4c", 0.3193, 0, 0.1609], ["O", "4e", 0.5, 0.1382, 0.849], ["F", "4d", 0, 0.2141, 0.7557]]}}, "notes_on_the_results": {"notes": ["The relaxed crystal is itself among the listed phases, one from Alexandria.", "No moments survive from a start with parallel spins.", "The band gap is direct, at Γ."], "on_the_method": {"known_error": "On compounds with a large volume per atom in our tests, it missed measured formation enthalpies by 0.06 eV per atom and volumes by 1.7% on average. Its competing phases and elements may have used any of our builds. Put on one zero, their energies agreed within 0.13 meV per atom in nine of ten, but about one magnetic run in fifty ended in another state."}}, "run_times": {"relaxation_and_ground_state": ["The learned potential PET-MAD, first guess at the structure, which DFT may not use (12 atoms): 10 s on 4 vCPUs (Intel Xeon).", "r²SCAN+rVV10 single point, 2 runs (12 atoms): 13 s (45 k-points, spin-polarised) and 34 s (144 k-points) on 4 vCPUs.", "r²SCAN+rVV10 relaxation (12 atoms, 45 k-points, 5 steps): 8 s on 16 vCPUs (AMD EPYC).", "r²SCAN+rVV10 single point with band energies (12 atoms, 45 k-points, bands at 56 k-points): 7 s on 16 vCPUs (AMD EPYC).", "r²SCAN+rVV10 single point with band energies (12 atoms, 45 k-points, bands at 9 k-points): 18 s on 4 vCPUs (Intel Xeon).", "Together these used 9.0 vCPU-minutes."]}}